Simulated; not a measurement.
{"formula": "Tl3Y2ScS6", "space_group": "C2/m", "property": "electric field gradients and quadrupole couplings", "method": {"name": "r²SCAN+rVV10", "program": "dft", "known_error": "In our tests on 74 crystals, 83 quadrupole couplings of various elements lay typically 10% from the measured ones, and within 25% four times in five, though small ones can be far off."}, "notes": ["The gradients are for atoms at rest. Vzz is the tensor's principal value of largest size. A coupling is the size of eQVzz/h, for the isotope's tabulated quadrupole moment Q (Stone, IAEA, INDC(NDS)-0833, 2021). A site's number counts its element's sites in the structure's order.", "Spin–orbit coupling is left out, which can move the gradients at and beside Tl. In our tests it moved some heavy elements' by next to nothing, and Bi's in Bi₂Se₃ by over half.", "We haven't compared a gradient at Tl1 and Tl2 with measurement, so the known error doesn't cover it.", "The remaining notes are on the crystal's structure and ground state.", "The gap in r²SCAN+rVV10 is typically 20 to 30% too narrow, by our tests.", "With spin–orbit coupling a gap in r²SCAN+rVV10 is usually too narrow, so it needn't be nearer the real one than the gap without."], "values": {"sites": {"Tl1": {"Vzz_1e21_V_per_m2": -9.13, "asymmetry": 0.36}, "Tl2": {"Vzz_1e21_V_per_m2": -8.51, "asymmetry": 0.09}, "Y": {"Vzz_1e21_V_per_m2": 2.04, "asymmetry": 0.2}, "Sc": {"Vzz_1e21_V_per_m2": 0.38, "asymmetry": 0.38, "Vzz_axis": "towards a neighbouring S", "isotope": "45Sc", "quadrupole_coupling_size_MHz": 2.04, "highest_NQR_line_MHz": 0.432}, "S1": {"Vzz_1e21_V_per_m2": 1.45, "asymmetry": 0.5, "isotope": "33S", "quadrupole_coupling_size_MHz": 2.44, "highest_NQR_line_MHz": 1.27}, "S2": {"Vzz_1e21_V_per_m2": 1.25, "asymmetry": 0.49, "isotope": "33S", "quadrupole_coupling_size_MHz": 2.1, "highest_NQR_line_MHz": 1.09}}}, "structure": {"cell": {"a": 6.795, "b": 11.76, "c": 7.781, "beta": 106.9}, "sites": [["Tl", "2a", 0, 0, 0], ["Tl", "4g", 0, 0.3309, 0], ["Y", "4h", 0, 0.1666, 0.5], ["Sc", "2d", 0, 0.5, 0.5], ["S", "4i", 0.246, 0, 0.6991], ["S", "8j", 0.2253, 0.3401, 0.6956]], "relaxed_in": "r²SCAN+rVV10", "starting_structure": "a calculated one from the Alexandria database"}, "ground_state": {"method": "r²SCAN+rVV10", "program": "dft", "energy_above_hull_meV_per_atom": 8, "magnetic_order": "none"}, "run_times": {"this_property": ["r²SCAN+rVV10 single point with electric field gradients (12 atoms, 180 k-points): 11 s on 16 vCPUs (Intel Xeon)."]}}